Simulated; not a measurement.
{"material": "amorphous Sb₄₉Se₅₁", "family": "infrared chalcogenide glasses", "design": {"base": "Se", "second": "Sb", "second_percent": 49, "third": null, "third_percent": 0, "fourth": null, "fourth_percent": 0}, "nominal_atomic_percent": {"Sb": 49.0, "Se": 51.0}, "method": "One cell of this glass, which learned potentials quenched from the melt and DFT then relaxed. One cell's values scatter about the glass's. The melts were cooled under a load, which was chosen to bring six trial glasses near their measured densities. So fast a quench leaves more disorder than a real glass has, and the composition may really crystallise or unmix. VASP then calculated the cells in r²SCAN+rVV10 at one k-point, without spin. A cell counts as relaxed if no force is over 0.15 eV/Å. A learned potential proposes how the ions follow a strain or a field, and directions in which it slides are pinned. That can leave one cell's modulus a fifth too high. The moduli are Voigt's averages, an upper bound. Neighbours are counted within 0.4 Å of the sum of their covalent radii but not across four-membered rings, and their means are over the atoms. The mean bond length averages each kind of bond's median. The formation energy is from the elements' crystals and molecules, whose runs had their own cutoff and k-meshes, with no correction. The electrons' responses are plain r²SCAN's. The spectrum is of independent electrons on a finer mesh, with the empty bands raised by HSE06's shift. Tauc's line is fitted where α is 100,000 to 400,000 per cm. The index is at 1550 nm, from that spectrum alone. The index leaves out the defects' absorption, below the Tauc gap or under 0.25 eV in r²SCAN. A nearly gapless cell's index can be a fifth from the others'.", "check_against_measurements": {"summary": "Against measurements on chalcogenide films and glasses, this method's mean error, and its root-mean-square error in a change, were: density 3% low and 4% (32 cases, and 1 with no value); Young's modulus 14% low and 20% (32 cases); index 7% high and 11% (18 cases); dielectric constant κ 4% high and 24% (8 cases, and 2 with no value); Tauc gap 22% low and 29% (27 cases). Over amorphous materials of all sorts, they were 1% high and 2% for 50 bond lengths, and 1% high and 13% for 53 coordination numbers. Between like materials the Tauc gap did no better than predicting no change. There were too few cases to judge dielectric constant κ. No formation energy or thermal conductivity was compared.", "properties": {"density": {"bar": "met", "least_change_taken_as_resolved": "10%"}, "Young's modulus": {"bar": "missed, with an error in a change of 20%, against a bar of 13% and 44% for predicting no change", "least_change_taken_as_resolved": "22%"}, "refractive index": {"bar": "missed, with an error in a change of 11%, against a bar of 3.5% and 22% for predicting no change", "least_change_taken_as_resolved": "13%"}, "mean bond length": {"bar": "missed, with an error in a change of 2.7% among films, against a bar of 2% and 22% for predicting no change", "least_change_taken_as_resolved": "4%"}, "mean coordination number": {"bar": "missed, with an error in a change of 13% (15% among films), against a bar of 10% and 69% for predicting no change", "least_change_taken_as_resolved": "17%"}}, "failed": {"Tauc gap, between like materials": "an error in a change of 29%, against a bar of 9% and 24% for predicting no change"}}, "atoms_in_the_cell": {"Sb": 48, "Se": 50}, "density_g_per_cm3": 5.366, "youngs_modulus_gpa": 21.1, "mean_coordination": 2.612, "mean_bond_length_angstrom": 2.693, "formation_energy_ev_per_atom": -0.116, "bulk_modulus_gpa": 17.738, "shear_modulus_gpa": 8.104, "failures": [], "structure_from_the_learned_potential": {"cubic_cell_side_angstrom": 14.354, "positions_angstrom": {"Sb": [[4.31, 9.484, 5.112], [8.179, 0.27, 10.87], [2.855, 7.974, 13.817], [2.084, 0.944, 1.293], [4.683, 6.659, 3.066], [1.753, 0.915, 10.326], [9.59, 5.581, 6.037], [12.334, 8.736, 4.128], [6.837, 5.658, 4.81], [3.87, 5.805, 7.815], [1.639, 7.663, 10.056], [11.168, 13.753, 8.917], [13.677, 9.444, 13.688], [5.355, 9.027, 8.632], [9.238, 1.109, 4.949], [7.201, 1.677, 8.34], [10.211, 2.896, 6.973], [6.077, 3.05, 1.439], [0.359, 0.3, 7.693], [12.596, 10.368, 10.02], [7.016, 9.574, 11.972], [4.161, 12.114, 9.866], [0.132, 4.723, 7.693], [9.942, 10.707, 6.582], [3.11, 4.538, 4.217], [7.249, 6.396, 9.497], [10.971, 4.959, 3.572], [5.514, 12.667, 2.522], [10.868, 6.4, 9.305], [4.081, 13.592, 13.665], [5.904, 3.726, 12.406], [10.787, 4.503, 12.652], [0.22, 11.913, 5.208], [5.551, 3.828, 6.573], [4.231, 1.148, 5.984], [9.784, 13.627, 1.677], [1.672, 12.883, 12.099], [4.261, 12.554, 5.137], [10.339, 6.821, 1.388], [11.876, 14.197, 5.404], [1.665, 7.423, 2.071], [14.189, 2.741, 11.476], [12.519, 2.234, 0.694], [10.681, 11.348, 12.854], [8.198, 10.086, 1.311], [3.772, 1.746, 12.336], [14.198, 1.963, 3.022], [12.514, 0.55, 12.596]], "Se": [[0.371, 9.327, 5.092], [5.273, 5.479, 0.887], [8.342, 7.865, 2.64], [1.689, 10.306, 0.016], [5.761, 13.048, 11.704], [0.809, 10.139, 10.201], [9.445, 9.067, 13.174], [13.095, 6.222, 4.418], [0.191, 13.79, 14.031], [12.05, 11.065, 0.716], [1.39, 4.834, 2.237], [10.846, 11.633, 4.365], [6.452, 8.5, 6.158], [13.921, 7.147, 8.593], [3.072, 9.441, 7.475], [10.087, 1.89, 1.473], [13.54, 7.74, 1.247], [2.191, 2.95, 13.97], [4.102, 9.802, 11.1], [12.422, 2.552, 5.577], [7.701, 3.62, 3.381], [12.343, 11.28, 7.564], [12.693, 4.71, 0.222], [10.889, 8.317, 6.256], [5.964, 9.866, 14.339], [6.399, 7.033, 11.875], [6.151, 11.494, 8.351], [5.713, 3.943, 9.875], [7.424, 0.104, 2.574], [10.498, 1.423, 10.533], [8.848, 13.049, 13.634], [4.175, 1.911, 2.844], [2.255, 6.442, 5.861], [9.167, 8.388, 9.347], [9.084, 4.628, 10.074], [0.935, 6.849, 12.468], [2.208, 4.336, 9.223], [6.772, 10.678, 3.518], [8.886, 5.325, 14.212], [12.992, 13.99, 3.025], [9.392, 12.17, 9.784], [4.723, 0.757, 8.537], [12.92, 3.185, 9.21], [7.676, 14.112, 6.509], [11.911, 6.61, 11.699], [7.84, 2.11, 12.78], [1.668, 12.446, 7.366], [2.204, 12.51, 3.55], [1.688, 1.847, 6.025], [13.217, 12.958, 10.459]]}}, "structure_relaxed_by_dft": {"cubic_cell_side_angstrom": 14.472, "positions_angstrom": {"Sb": [[4.223, 9.739, 5.075], [8.187, 0.285, 11.046], [2.826, 8.075, 13.946], [2.022, 0.683, 1.139], [4.66, 6.655, 2.91], [1.497, 0.403, 10.528], [9.665, 6.0, 5.75], [12.435, 8.822, 4.078], [6.8, 5.647, 4.498], [3.788, 5.987, 7.791], [1.617, 7.917, 10.201], [11.033, 13.797, 8.72], [13.651, 9.645, 13.898], [5.383, 8.961, 8.542], [9.431, 1.366, 5.335], [7.269, 1.883, 8.709], [10.775, 3.419, 6.966], [5.873, 2.931, 1.364], [0.561, 0.532, 7.715], [12.403, 10.573, 10.219], [6.906, 9.737, 12.02], [4.264, 12.08, 9.667], [0.156, 4.919, 7.858], [9.977, 10.512, 6.7], [3.02, 4.611, 4.209], [7.438, 6.512, 9.653], [11.115, 5.094, 3.37], [5.475, 12.758, 2.596], [11.094, 6.327, 9.544], [4.413, 13.717, 13.728], [5.771, 3.614, 12.405], [10.855, 4.399, 12.855], [0.116, 12.106, 5.209], [5.623, 4.098, 6.591], [4.564, 1.4, 5.998], [9.669, 13.813, 1.967], [1.982, 12.391, 12.599], [4.227, 12.706, 5.236], [10.416, 6.924, 1.196], [12.125, 0.203, 5.478], [1.556, 7.444, 2.092], [14.292, 2.524, 11.571], [12.592, 1.978, 0.645], [10.779, 11.634, 13.166], [8.25, 10.232, 1.262], [3.644, 1.563, 12.206], [14.424, 1.891, 2.855], [12.381, 0.327, 12.233]], "Se": [[0.333, 9.503, 4.977], [5.064, 5.373, 0.752], [8.527, 8.003, 2.585], [1.653, 10.439, 0.146], [5.841, 13.113, 11.603], [0.629, 10.314, 10.354], [9.491, 9.357, 13.264], [13.248, 6.296, 4.237], [0.258, 13.745, 14.038], [12.116, 11.15, 0.953], [1.364, 4.852, 2.152], [10.782, 11.631, 4.585], [6.278, 8.466, 6.091], [14.0, 7.32, 8.793], [3.108, 9.73, 7.581], [10.214, 1.902, 1.729], [13.583, 7.801, 1.229], [2.205, 2.75, 14.001], [4.113, 9.954, 11.244], [12.919, 2.731, 5.551], [7.677, 3.701, 3.062], [12.364, 11.12, 7.674], [12.774, 4.504, 0.246], [11.266, 8.143, 6.389], [5.987, 9.944, 14.447], [6.52, 7.132, 12.005], [6.44, 11.368, 8.474], [5.764, 3.987, 9.894], [7.314, 0.158, 2.835], [10.616, 1.409, 10.415], [8.89, 13.252, 13.982], [3.989, 2.14, 2.946], [2.073, 6.534, 5.961], [9.442, 8.355, 9.532], [9.164, 4.625, 10.172], [0.901, 7.022, 12.606], [2.229, 4.503, 9.336], [6.688, 10.697, 3.493], [8.945, 5.239, 14.36], [13.079, 14.096, 3.075], [9.731, 12.103, 10.11], [4.98, 0.648, 8.526], [13.115, 3.25, 9.377], [8.701, 14.202, 7.269], [11.987, 6.553, 11.966], [7.782, 2.108, 12.889], [1.55, 12.627, 7.393], [2.19, 12.576, 3.623], [1.999, 2.0, 6.118], [13.445, 13.125, 10.443]]}}, "run_times": ["melt and quench on a learned NEP in LAMMPS, and an anneal on PET-MAD-S 1.6, 6 runs (98 to 102 atoms): 816 to 1,437 s each on 4 vCPUs (AMD EPYC, Intel Xeon).", "r²SCAN+rVV10 relaxation in VASP, 5 runs (98 to 102 atoms): 618 to 939 s each on 16 vCPUs (AMD EPYC, Intel Xeon).", "r²SCAN response to a field in VASP, with no result: 8,096 s on 16 vCPUs (AMD EPYC).", "r²SCAN+rVV10 elastic constants in VASP, 5 runs (98 to 102 atoms): 664 to 1,515 s each on 16 vCPUs (AMD EPYC, Intel Xeon).", "HSE06 levels in VASP, 3 runs (98 to 102 atoms): 207 to 271 s each on 16 vCPUs (AMD EPYC, Intel Xeon).", "r²SCAN optical spectrum in VASP, 3 runs (98 to 102 atoms): 492 to 511 s each on 16 vCPUs (AMD EPYC, Intel Xeon).", "r²SCAN response to a field in VASP, 2 runs (98 to 102 atoms): 1,312 to 2,445 s each on 16 vCPUs (AMD EPYC, Intel Xeon).", "r²SCAN+rVV10 force constants in VASP, 2 runs (98 to 102 atoms): 411 to 1,141 s each on 16 vCPUs (AMD EPYC, Intel Xeon)."]}